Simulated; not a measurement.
{"formula": "HfPdAs", "space_group": "P-62m", "property": "shifts of the vibrations at Γ with pressure", "method": {"name": "harmonic modes at Γ, from force constants by perturbation theory in r²SCAN, in cells with 2% less and more volume, with the shape and atoms relaxed", "program": "The DFT code, with our own scripts for the modes and their slopes", "known_error": "In our only test on a metal, Sb, the slope was nearly twice the measured one, while in 14 insulators without moments, half of 62 measured slopes, all under 10 cm⁻¹ per GPa, were met within 0.4."}, "notes": ["A Grüneisen parameter is −d ln ν/d ln V, and a slope is that times the frequency over the bulk modulus, both at zero pressure and 0 K.", "In our tests, two codes' Grüneisen parameters differed by up to 0.15 for lines above 170 cm⁻¹, and mostly by up to 0.4 for those from 90 to 150, and none under 90 was compared. For a line near 90 cm⁻¹ that pressure softens fast, they were −5.9 and −4.4.", "In our tests on 20 non-magnetic metals in r²SCAN, 1.5 times the k-points along each axis changed the highest line's Grüneisen parameter by 3% or less in 18, and by 10 and 14% in the other two.", "The k-points can move a metal's low modes far: in our tests a denser mesh raised one by half in one metal, and made a large imaginary one real in another.", "The values leave out spin–orbit coupling."], "caution": "Some of these results are doubtful; see the notes after them.", "values": {"highest_mode_slope_cm-1_per_GPa": 2.4, "highest_mode_gruneisen_parameter": 1.56, "least_gruneisen_parameter_of_modes_from_50_cm-1": 1.56, "modes": [{"frequency_cm-1": 58, "symmetry": "E′", "allowed_in": "Raman and infrared", "gruneisen_parameter": 5.0, "slope_cm-1_per_GPa": 1.8, "kinetic_energy_and_motion": "Hf 64%, Pd 20%, As 16%"}, {"frequency_cm-1": 83, "symmetry": "E′", "allowed_in": "Raman and infrared", "gruneisen_parameter": 3.2, "slope_cm-1_per_GPa": 1.7, "kinetic_energy_and_motion": "Pd 52%, Hf 28%, As 20%"}, {"frequency_cm-1": 86, "symmetry": "A2″", "allowed_in": "infrared", "gruneisen_parameter": 3.0, "slope_cm-1_per_GPa": 1.6, "kinetic_energy_and_motion": "Pd 49%, As 33%, Hf 19%"}, {"frequency_cm-1": 87, "symmetry": "A2′", "allowed_in": "neither Raman nor infrared", "gruneisen_parameter": 3.0, "slope_cm-1_per_GPa": 1.6, "kinetic_energy_and_motion": "Hf 88%"}, {"frequency_cm-1": 93, "symmetry": "E″", "allowed_in": "Raman", "gruneisen_parameter": 3.5, "slope_cm-1_per_GPa": 2.1, "kinetic_energy_and_motion": "Pd 95%"}, {"frequency_cm-1": 113, "symmetry": "A1′", "allowed_in": "Raman", "gruneisen_parameter": 1.6, "slope_cm-1_per_GPa": 1.2, "kinetic_energy_and_motion": "Hf 83%, Pd 17%"}, {"frequency_cm-1": 120, "symmetry": "E″", "allowed_in": "Raman", "gruneisen_parameter": 2.3, "slope_cm-1_per_GPa": 1.7, "kinetic_energy_and_motion": "Hf 95%"}, {"frequency_cm-1": 124, "symmetry": "E′", "allowed_in": "Raman and infrared", "gruneisen_parameter": 2.8, "slope_cm-1_per_GPa": 2.2, "kinetic_energy_and_motion": "Pd 50%, Hf 39%"}, {"frequency_cm-1": 136, "symmetry": "A2′", "allowed_in": "neither Raman nor infrared", "gruneisen_parameter": 2.2, "slope_cm-1_per_GPa": 1.9, "kinetic_energy_and_motion": "Pd 88%"}, {"frequency_cm-1": 159, "symmetry": "A1′", "allowed_in": "Raman", "gruneisen_parameter": 2.6, "slope_cm-1_per_GPa": 2.6, "kinetic_energy_and_motion": "Pd 83%, Hf 17%"}, {"frequency_cm-1": 177, "symmetry": "A1″", "allowed_in": "neither Raman nor infrared", "gruneisen_parameter": 2.05, "slope_cm-1_per_GPa": 2.3, "kinetic_energy_and_motion": "As 100%"}, {"frequency_cm-1": 178, "symmetry": "A2″", "allowed_in": "infrared", "gruneisen_parameter": 3.13, "slope_cm-1_per_GPa": 3.5, "kinetic_energy_and_motion": "As 83%; stretches Pd–As"}, {"frequency_cm-1": 187, "symmetry": "E′", "allowed_in": "Raman and infrared", "gruneisen_parameter": 2.52, "slope_cm-1_per_GPa": 3.0, "kinetic_energy_and_motion": "As 78%; stretches Pd–As"}, {"frequency_cm-1": 206, "symmetry": "A2″", "allowed_in": "infrared", "gruneisen_parameter": 2.38, "slope_cm-1_per_GPa": 3.1, "kinetic_energy_and_motion": "As 64%, Hf 26%"}, {"frequency_cm-1": 225, "symmetry": "E′", "allowed_in": "Raman and infrared", "gruneisen_parameter": 1.64, "slope_cm-1_per_GPa": 2.4, "kinetic_energy_and_motion": "As 78%, Pd 19%; stretches Pd–As"}, {"frequency_cm-1": 243, "symmetry": "E′", "allowed_in": "Raman and infrared", "gruneisen_parameter": 1.56, "slope_cm-1_per_GPa": 2.4, "kinetic_energy_and_motion": "As 77%, Pd 22%; stretches Pd–As"}], "bulk_modulus_GPa": 157, "percent_change_of_axes_for_1_percent_of_volume": {"a": 0.33, "c": 0.35}}, "structure": {"cell": {"a": 6.697, "c": 3.934}, "sites": [["Hf", "3f", 0.4027, 0, 0], ["Pd", "3g", 0.7342, 0, 0.5], ["As", "1a", 0, 0, 0], ["As", "2d", "1/3", "2/3", 0.5]], "relaxed_in": "r²SCAN", "starting_structure": "a calculated one from the Materials Cloud three-dimensional crystals database, as copied in the data set Massive Atomic Diversity"}, "ground_state": {"method": "r²SCAN", "program": "dft", "energy_above_hull_meV_per_atom": 111, "magnetic_order": "none"}, "notes_on_the_results": {"notes": ["If it's really a metal, free electrons largely hide the infrared lines.", "A separate calculation of its harmonic spectrum, by frozen waves, found no imaginary mode at its own wavevectors.", "The remaining notes are on the crystal's structure and ground state.", "Another structure of this formula, one built by analogy with a form of HfNiAs, in space group Pnma, lies 14 meV per atom below the crystal."]}, "run_times": {"this_property": ["r²SCAN relaxation in a fixed cell, 7 runs (9 atoms, 832 k-points): from 14 s (2 steps) to 43 s (3 steps) on 16 vCPUs, summing to 2.7 min.", "r²SCAN DFPT Γ-point phonons with their ground state, 3 runs (9 atoms, 832 k-points): 18 to 22 min each on 16 vCPUs (AMD EPYC), summing to 62 min.", "Together these used 17 vCPU-hours."]}}